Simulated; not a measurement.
{"formula": "LiGdAu2", "space_group": "P6_3/mmc", "property": "relaxed structure and formation energy", "method": {"name": "r²SCAN", "program": "our DFT code", "known_error": "On alloys and other crystals with few anions or none in our tests, it missed measured formation enthalpies by 0.05 eV per atom and volumes by 1.5% on average. Its competing phases and elements may have used any of our builds. Put on one zero, their energies agreed within 0.13 meV per atom in nine of ten, but about one magnetic run in fifty ended in another state."}, "notes": ["A learned potential took the relaxation's first steps, and DFT finished it. No distortion of lower symmetry was looked for, except any that an order of spins or orbitals brings, so the crystal may be unstable against one.", "The values with spin–orbit coupling rest on a further run, with no atom moved and the spins started along c. All the others leave it out. In our tests on six compounds, our DFT code and VASP differed by 0.01 eV per atom on average in the coupling's effect on the formation energy.", "The hull is built from a list of measured and predicted phases of these elements, in the same method. Most of those were relaxed by a learned potential and then loosely by DFT, which in a few left the potential's cell as it was.", "In our tests the cohesive energies of 22 transition metals missed by 0.4 eV per atom on average, and a compound carries its elements' errors in proportion.", "The states at the Fermi level are averaged over about 0.1 eV.", "The formation energy is relative to bcc Li, ferromagnetic hcp Gd and fcc Au.", "r²SCAN can choose the wrong magnetic order in a metal."], "caution": "Some of these results are doubtful; see the notes after them.", "structure": {"cell": {"a": 4.528, "c": 9.196}, "sites": [["Li", "2a", 0, 0, 0], ["Gd", "2c", "1/3", "2/3", 0.25], ["Au", "4f", "1/3", "2/3", 0.5824]], "relaxed_in": "r²SCAN", "before_relaxation": {"source": "a guess, made by putting other elements into another crystal's structure, and relaxing or resizing it with learned potentials", "space_group": "P6_3/mmc", "cell": {"a": 4.548, "c": 9.135}, "sites": [["Li", "2a", 0, 0, 0], ["Gd", "2c", "1/3", "2/3", 0.25], ["Au", "4f", "1/3", "2/3", 0.5829]]}}, "values": {"formation_energy_eV_per_atom": -0.745, "energy_above_hull_meV_per_atom": 0, "cohesive_energy_eV_per_atom": 3.86, "band_gap_eV": 0.0, "states_at_fermi_level_per_eV_per_atom": 0.52, "unenhanced_sommerfeld_coefficient_mJ_per_K2_per_mol_of_atoms": 1.22, "density_g_per_cm3": 11.35, "volume_Å3_per_atom": 20.41, "magnetic_order": "antiferromagnetic", "kind_of_order_is_decided_in_this_method": true, "net_moment_μB_per_formula_unit": 0.0, "formation_energy_with_spin_orbit_eV_per_atom": -0.762, "band_gap_with_spin_orbit_eV": 0.0, "states_at_fermi_level_with_spin_orbit_per_eV_per_atom": 0.5, "dimensions_of_bonding": 3, "is_polar": false, "nearest_neighbours_Å": {"Li–Au": 2.72, "Gd–Au": 3.04}, "neighbours": {"Li": "6 Au at 2.72 Å and 6 Gd at 3.48 Å", "Gd": "8 Au (6 at 3.04 and 2 at 3.06 Å) and 6 Li at 3.48 Å", "Au": "3 Li at 2.72 Å, 4 Au (3 at 3.02 and 1 at 3.08 Å) and 4 Gd (3 at 3.04 and 1 at 3.06 Å)"}, "lowest_mixture_of_other_formulas": [{"formula": "GdAu", "space_group": "Cmcm", "share_of_atoms": 0.389, "formation_energy_eV_per_atom": -0.883, "structure_is_by_analogy": true}, {"formula": "Li2GdAu4", "space_group": "I4/mmm", "share_of_atoms": 0.389, "formation_energy_eV_per_atom": -0.681, "structure_is_by_analogy": true}, {"formula": "Li5Au3", "space_group": "R32", "share_of_atoms": 0.222, "formation_energy_eV_per_atom": -0.485, "structure_is_from": "OQMD"}], "energy_above_that_mixture_meV_per_atom": -29}, "notes_on_the_results": {"notes": ["Learned potentials relaxed some other structures of this formula and put them higher, and DFT didn't calculate them, so one may still be lower. The nearest are in space groups R-3m and Fm-3m, and are estimated to lie about 20 and 55 meV per atom higher.", "The relaxed crystal is itself among the listed phases, one built by analogy with a form of LiYAu₂.", "In its magnetic order, a distortion strains the crystal by up to 0.2%, which is averaged out in the structure that is given."]}, "run_times": {"relaxation_and_ground_state": ["The learned potential PET-OMat, first guess at the structure, which DFT may not use (8 atoms): 9 s on 4 vCPUs (Intel Xeon).", "Our DFT code, r²SCAN single point, 8 runs (8 atoms, spin-polarised): from 6 s (75 k-points) to 15 s (864 k-points) on 4 vCPUs (AMD EPYC), summing to 77 s.", "Our DFT code, r²SCAN single point, 6 runs (16 atoms, spin-polarised): from 10 s (250 k-points, light settings) to 28 s (432 k-points) on 16 vCPUs, summing to 97 s.", "Our DFT code, r²SCAN relaxation, 2 runs (spin-polarised): 11 s (8 atoms, 256 k-points, 5 steps) and 48 s (16 atoms, 432 k-points, 4 steps) on 16 vCPUs.", "Our DFT code, r²SCAN single point with band energies (16 atoms, 432 k-points, bands at 137 k-points, spin-polarised): 63 s on 16 vCPUs (AMD EPYC).", "Our DFT code, r²SCAN single point with density of states (16 atoms, 72 k-points, 576-point k-mesh for the density of states, spin-polarised): 19 s on 16 vCPUs (AMD EPYC).", "Our DFT code, r²SCAN+SOC single point with density of states (16 atoms, 72 k-points, 576-point k-mesh for the density of states): 62 s on 16 vCPUs (AMD EPYC).", "Together these used 86 vCPU-minutes."]}}